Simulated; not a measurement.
{"formula": "Y2O3", "space_group": "Ia-3", "property": "a dopant's or impurity's charge states, levels and formation energy", "of": {"defect": "interstitial Ti"}, "series": ["Guests between the atoms in Y2O3 (Ia-3)", "Ti between the atoms in different crystals"], "results": {"r²SCAN": {"method": {"name": "r²SCAN supercell at one k-point, searched from several starting structures in PBEsol, corrected for its size, and set against HSE06's band edges, with the energies of the states that are stable or nearly so from a larger supercell of 160 atoms", "program": "VASP 6.6.1 for the supercells and the alignment of the band edges, and our DFT code for the host's permittivities, gap in HSE06 and competing phases, with our own scripts for the search, the relaxations and the size correction", "known_error": "As it's run here, against 10 measured levels of interstitials (all in Si or Ge), this method was 0.08 eV off on average, or 7% of the gap (18% at worst), where guessing mid-gap is 27% off. Any that it didn't find in the gap (2) count as at its edge. That passed our mark. The tests of the method as it's run here weren't blind: the calculation, and our rules for which values count, were refined after results on those cases had been seen, though nothing was fitted to them. Formation energies were checked only for 8 interstitial 3d metals in Si, and were 0.43 eV (16%) from measured ones on average, and mostly too low.", "formation_energies": "They are VASP's, all lowered by 0.17 eV, which is our DFT code's difference from it on single points at a charge of +3, each with its own elements. That is because VASP's PAW files here are lighter. At a charge of −1 the shifted energy still lies about 0.33 eV above our DFT code's."}, "values": {"host_band_gap_in_HSE06_eV": 5.65, "stable_charges": [4, 3, 2, 1], "further_charges_may_be_stable": true, "transition_levels": [{"charges": "+4/+3", "above_valence_band_eV": 2.57, "below_conduction_band_eV": 3.08}, {"charges": "+3/+2", "above_valence_band_eV": 2.94, "below_conduction_band_eV": 2.71}, {"charges": "+2/+1", "above_valence_band_eV": 3.99, "below_conduction_band_eV": 1.66}], "formation_energy_with_fermi_level_at_valence_band_top_eV": {"+4": -10.7, "+3": -8.13, "+2": -5.19, "+1": -1.2}, "formation_energy_with_fermi_level_in_mid_gap_eV": 0.35, "growth_for_these_energies": {"favours_the_defect": "most", "chemical_potentials_from_elements_at_0_K_eV": {"Ti": 0.0}, "in_equilibrium_with": ["elemental Ti"]}, "unpaired_electrons": {"+4": 0, "+3": 1, "+2": 2, "+1": 3}, "capture_of_a_carrier": {"charge_before": 2, "captures": "hole", "zero_phonon_line_eV": 2.94, "relaxation_energy_eV": 1.16, "mean_phonon_energy_meV": 55, "huang_rhys_factor": 21.0, "classical_barrier_to_nonradiative_capture_eV": 0.68, "emission_peak_if_radiative_eV": 1.78, "emission_width_at_300_K_eV": 0.67}}, "bader_charges": {"method": "Bader's partition of r²SCAN's density in our DFT code, on VASP's structures and spins, in units of e. They are usually much smaller than formal charges.", "doubt": "For this defect, or for many in silicon, our DFT code warned of the partition, or left some electrons in basins without a nucleus. So all these charges may be far off.", "by_the_cell's_charge": {"+4": {"guest": 2.12, "nearest_neighbours": [{"element": "O", "count": 4, "mean_charge": -1.32, "in_the_perfect_crystal": -1.47}]}, "+3": {"guest": 1.9, "nearest_neighbours": [{"element": "O", "count": 6, "mean_charge": -1.43, "in_the_perfect_crystal": -1.47}]}, "+2": {"guest": 1.54, "nearest_neighbours": [{"element": "O", "count": 6, "mean_charge": -1.46, "in_the_perfect_crystal": -1.47}]}, "+1": {"guest": 1.1, "nearest_neighbours": [{"element": "O", "count": 6, "mean_charge": -1.48, "in_the_perfect_crystal": -1.47}]}, "−1": {"guest": 1.11, "nearest_neighbours": [{"element": "O", "count": 6, "mean_charge": -1.49, "in_the_perfect_crystal": -1.47}]}, "−2": {"guest": 1.1, "nearest_neighbours": [{"element": "O", "count": 6, "mean_charge": -1.49, "in_the_perfect_crystal": -1.47}]}, "−3": {"guest": 1.12, "nearest_neighbours": [{"element": "O", "count": 6, "mean_charge": -1.49, "in_the_perfect_crystal": -1.47}]}}}, "second_code": {"method": "Our DFT code repeated the stable states in r²SCAN as single points on VASP's structures and spins, with its own PAW files and its own energies of the elements. It then searched each for a lower electronic state, with the spin free and the atoms held. The structures, the band edges, any change in a larger supercell and any hydrogen-like estimate are taken from the first calculation, so those aren't checked.", "levels_above_valence_band": {"(+4/+3)": {"VASP_eV": 2.57, "dft_eV": 2.65, "difference_as_percent_of_the_gap": 1.4}, "(+3/+2)": {"VASP_eV": 2.94, "dft_eV": 2.99, "difference_as_percent_of_the_gap": 0.8}, "(+2/+1)": {"VASP_eV": 3.99, "dft_eV": 4.02, "difference_as_percent_of_the_gap": 0.5}}, "formation_energy_from_the_elements_in_mid_gap": {"dft_eV": 0.35, "difference_as_percent": -32.6}, "search_by_charge": {"+4": "It found no state more than 0.05 eV lower.", "+3": "It found no state more than 0.05 eV lower.", "+2": "It found no state more than 0.05 eV lower.", "+1": "It found no state more than 0.05 eV lower.", "−1": "It found no state more than 0.05 eV lower.", "−2": "It found no state more than 0.05 eV lower.", "−3": "It found no state more than 0.05 eV lower."}}, "g0w0": {"method": "Our DFT code ran G₀W₀ from r²SCAN, without spin–orbit coupling, on the host's own cell, with a k-mesh of 2×2×2, and on the defect's closed shells, with the supercell's 80 sites and one k-point. A closed shell's quasiparticle gives the level with the atoms held, and our own code corrects that for the cell's size, taking its charge as a point. VASP's energy of the relaxation that follows is added where an electron leaves, and subtracted where one arrives. A level that takes several electrons at once is the mean of its steps. These levels weren't converged in the cell's size or checked against measurements, and a d or f level can depend strongly on the functional from which G₀W₀ starts.", "host's_gap_eV": 6.19, "levels": {"(+4/+3)": {"r²SCAN's_level_as_percent_of_HSE06's_gap": 45, "G₀W₀'s_level_above_its_valence_band_eV": 2.75, "as_percent_of_its_gap": 44, "steps": [{"from_charge": 4, "to_charge": 3, "G₀W₀'s_level_with_the_atoms_held_eV": 4.0, "r²SCAN's_relaxation_energy_eV": 1.29, "change_in_a_larger_supercell_eV": 0.03}]}}}}, "HSE06": {"method": {"name": "HSE06 supercell at one k-point, with the atoms relaxed from where r²SCAN left them after a search in PBEsol, and also from where the other hybrid did, and corrected for its size, with r²SCAN's changes of energy in a larger supercell of 160 atoms", "program": "Our DFT code, after the semilocal runs in VASP 6.6.1, with our own scripts for the search, the relaxations and the size correction", "known_error": "As it's run here, against 9 measured levels of interstitials (all in Si or Ge), this method was 0.13 eV off on average, or 12% of the gap (28% at worst), where guessing mid-gap is 26% off. Any that it didn't find in the gap (2) count as at its edge. That missed our pass mark, since it lacked over a fifth of the levels. It gave no value for 1 more. The tests of the method as it's run here weren't blind: the calculation, and our rules for which values count, were refined after results on those cases had been seen, though nothing was fitted to them."}, "values": {"host_band_gap_eV": 5.65, "stable_charges": null, "transition_levels": [{"charges": "+4/+3", "above_valence_band_eV": 2.5, "below_conduction_band_eV": 3.16}, {"charges": "+3/+2", "above_valence_band_eV": 3.01, "below_conduction_band_eV": 2.64}, {"charges": "+2/+1", "above_valence_band_eV": 4.17, "below_conduction_band_eV": 1.49}, {"charges": "+1/-1", "above_valence_band_eV": null, "below_conduction_band_eV": null}]}}, "DD-RSH-CAM": {"method": {"name": "DD-RSH-CAM supercell at one k-point, with the atoms relaxed from where r²SCAN left them after a search in PBEsol, and corrected for its size, with r²SCAN's changes of energy in a larger supercell of 160 atoms", "program": "Our DFT code, after the semilocal runs in VASP 6.6.1, with our own scripts for the search, the relaxations and the size correction", "known_error": "As it's run here, against 9 measured levels of interstitials (all in Si or Ge), this method was 0.23 eV off on average, or 20% of the gap (54% at worst), and mostly too high, where guessing mid-gap is 26% off. Any that it didn't find in the gap (2) count as at its edge. That missed our pass mark, since it lacked over a fifth of the levels. It gave no value for 1 more. The tests of the method as it's run here weren't blind: the calculation, and our rules for which values count, were refined after results on those cases had been seen, though nothing was fitted to them."}, "values": {"host_band_gap_eV": 7.08, "stable_charges": null, "transition_levels": [{"charges": "+4/+3", "above_valence_band_eV": null, "below_conduction_band_eV": null}, {"charges": "+3/+2", "above_valence_band_eV": null, "below_conduction_band_eV": null}, {"charges": "+2/+1", "above_valence_band_eV": null, "below_conduction_band_eV": null}, {"charges": "+1/-1", "above_valence_band_eV": null, "below_conduction_band_eV": null}, {"charges": "-1/-3", "above_valence_band_eV": null, "below_conduction_band_eV": null}]}}}, "formation_energy_from_the_elements_in_mid_gap": {"about": "The guest comes from its element at 0 K, and any atom that it replaces returns to its own, so no compound limits their chemical potentials. The Fermi level is in the middle of HSE06's gap, and each method has its own lowest charge there. The elements have r²SCAN's structures and magnetic orders in each method, but for weak moments and moves worth under 0.05 eV, and any change that r²SCAN found in a larger supercell is added in each. Unless it's noted otherwise, the r²SCAN and rev-vdW-DF2 values are VASP's, shifted by our DFT code's difference from it on single points in r²SCAN. The HSE06 value comes from the same code and supercells as its levels, with no dispersion forces. The rev-vdW-DF2 value comes from single points in VASP on r²SCAN's structures and spins, at each charge within 0.5 eV of the lowest in r²SCAN. HSE06's and rev-vdW-DF2's formation energies haven't been checked against measurements.", "r²SCAN": {"program": "VASP, shifted towards our DFT code", "charge": 3, "energy_eV": 0.35}, "HSE06": {"no_value": "It isn't settled in this method."}, "rev-vdW-DF2": {"program": "VASP, shifted towards our DFT code", "charge": 3, "energy_eV": 0.79}, "agreement": {"on_the_sign": "they agree", "spread_eV": 0.44, "spread_as_percent_of_the_mean_size": 77}}, "explaining_quantities": {"about": "These are for the first supercell, and the charges that came out stable, except those whose energy is only an estimate. Each functional relaxes from the last one's structure, and stops once it's predicted to gain under 8 meV more (16 in r²SCAN, after its first step), so distances may be a few hundredths of an Å off its own minimum, or still the last one's. One k-point can split bonds that should be equal, by as much as 6% for a soft centre in a narrow gap, and so a splitting of that size doesn't show a real distortion. A guest's move off its site may be false too. Orbitals are Kohn–Sham ones at the supercell's one k-point, which misses the band edges, and count from that functional's own valence-band top with no correction for the cell's charge, so they aren't transition levels. The nearest atoms needn't all be bonded.", "host_band_edges_on_r²SCAN's_structure_with_the_mean_potentials_aligned": {"r²SCAN": {"valence_band_top_eV": 0.0, "conduction_band_bottom_eV": 4.67}, "HSE06": {"valence_band_top_eV": -0.74, "conduction_band_bottom_eV": 4.92}}, "host_static_permittivity_in_r²SCAN_principal_values": [12.8, 12.8, 12.8], "r²SCAN": {"moments_and_shares": "within VASP's atomic spheres", "by_charge": {"+4": {"nearest_atoms_Å": {"O": [1.82, 1.82, 1.86, 1.86]}, "largest_move_of_a_host_atom_Å": 0.5, "the_cell's_moment_μB": 0, "highest_filled_orbital": {"eV": -0.17, "percent_on_the_guest": 0}, "lowest_empty_orbital": {"eV": 3.08, "percent_on_the_guest": 72}}, "+3": {"nearest_atoms_Å": {"O": [2.0, 2.0, 2.12, 2.12, 2.13, 2.13]}, "largest_move_of_a_host_atom_Å": 0.42, "the_cell's_moment_μB": 1, "moment_on_the_guest_μB": 0.79, "highest_filled_orbital": {"eV": 2.35, "percent_on_the_guest": 76}, "lowest_empty_orbital": {"eV": 3.16, "percent_on_the_guest": 73}}, "+2": {"nearest_atoms_Å": {"O": [2.17, 2.17, 2.18, 2.18, 2.17, 2.17]}, "largest_move_of_a_host_atom_Å": 0.21, "the_cell's_moment_μB": 2, "moment_on_the_guest_μB": 1.46, "highest_filled_orbital": {"eV": 2.57, "percent_on_the_guest": 74}, "lowest_empty_orbital": {"eV": 3.92, "percent_on_the_guest": 79}}, "+1": {"nearest_atoms_Å": {"O": [2.26, 2.25, 2.25, 2.26, 2.25, 2.26], "Y": [2.81, 2.81, 2.81, 2.81, 2.81, 2.81]}, "largest_move_of_a_host_atom_Å": 0.14, "the_cell's_moment_μB": 3, "moment_on_the_guest_μB": 1.95, "highest_filled_orbital": {"eV": 3.37, "percent_on_the_guest": 72}, "lowest_empty_orbital": {"eV": 4.86, "percent_on_the_guest": 32}}, "-1": {"is_settled": false, "nearest_atoms_Å": {"O": [2.2, 2.21, 2.23, 2.23, 2.28, 2.28]}, "largest_move_of_a_host_atom_Å": 0.26, "the_cell's_moment_μB": 1, "moment_on_the_guest_μB": 0.79, "highest_filled_orbital": {"eV": 3.77, "percent_on_the_guest": 57}, "lowest_empty_orbital": {"eV": 4.67, "percent_on_the_guest": 40}}, "-2": {"is_settled": false, "nearest_atoms_Å": {"O": [2.2, 2.21, 2.24, 2.25, 2.29, 2.29]}, "largest_move_of_a_host_atom_Å": 0.33, "the_cell's_moment_μB": 2, "moment_on_the_guest_μB": 1.92, "highest_filled_orbital": {"eV": 4.19, "percent_on_the_guest": 1}, "lowest_empty_orbital": {"eV": 4.83, "percent_on_the_guest": 27}}, "-3": {"is_settled": false, "nearest_atoms_Å": {"O": [2.18, 2.18, 2.18, 2.24, 2.27, 2.3]}, "largest_move_of_a_host_atom_Å": 0.27, "the_cell's_moment_μB": 3, "moment_on_the_guest_μB": 1.85, "highest_filled_orbital": {"eV": 3.78, "percent_on_the_guest": 1}, "lowest_empty_orbital": {"eV": 4.8, "percent_on_the_guest": 16}}}}, "HSE06": {"moments_and_shares": "Hirshfeld's and Voronoi's, in our DFT code", "by_charge": {"+4": {"is_settled": false, "nearest_atoms_Å": {"O": [1.8, 1.8, 1.84, 1.84]}, "largest_move_of_a_host_atom_Å": 0.52, "the_cell's_moment_μB": 0, "highest_filled_orbital": {"eV": -0.17, "percent_on_the_guest": 0}, "lowest_empty_orbital": {"eV": 4.56, "percent_on_the_guest": 59}}, "+3": {"is_settled": false, "nearest_atoms_Å": {"O": [1.99, 1.99, 2.12, 2.12, 2.12, 2.12]}, "largest_move_of_a_host_atom_Å": 0.43, "the_cell's_moment_μB": 1, "moment_on_the_guest_μB": 0.78, "highest_filled_orbital": {"eV": 2.13, "percent_on_the_guest": 67}, "lowest_empty_orbital": {"eV": 4.67, "percent_on_the_guest": 55}}, "+2": {"is_settled": false, "nearest_atoms_Å": {"O": [2.18, 2.18, 2.18, 2.18, 2.18, 2.18]}, "largest_move_of_a_host_atom_Å": 0.2, "the_cell's_moment_μB": 2, "moment_on_the_guest_μB": 1.44, "highest_filled_orbital": {"eV": 2.71, "percent_on_the_guest": 66}, "lowest_empty_orbital": {"eV": 5.51, "percent_on_the_guest": 54}}, "+1": {"is_settled": false, "nearest_atoms_Å": {"O": [2.26, 2.26, 2.26, 2.26, 2.26, 2.26], "Y": [2.81, 2.81, 2.81, 2.81, 2.81, 2.81]}, "largest_move_of_a_host_atom_Å": 0.14, "the_cell's_moment_μB": 3, "moment_on_the_guest_μB": 1.96, "highest_filled_orbital": {"eV": 3.76, "percent_on_the_guest": 62}, "lowest_empty_orbital": {"eV": 5.91, "percent_on_the_guest": 1}}, "-1": {"is_settled": false, "nearest_atoms_Å": {"O": [2.21, 2.22, 2.24, 2.25, 2.28, 2.28]}, "largest_move_of_a_host_atom_Å": 0.24, "the_cell's_moment_μB": 1, "moment_on_the_guest_μB": 1.94, "highest_filled_orbital": {"eV": 4.23, "percent_on_the_guest": 0}, "lowest_empty_orbital": {"eV": 5.8, "percent_on_the_guest": 0}}}}, "DD-RSH-CAM": {"moments_and_shares": "Hirshfeld's and Voronoi's, in our DFT code", "by_charge": {"+4": {"is_settled": false, "nearest_atoms_Å": {"O": [1.79, 1.79, 1.82, 1.82]}, "largest_move_of_a_host_atom_Å": 0.55, "the_cell's_moment_μB": 0, "highest_filled_orbital": {"eV": -0.18, "percent_on_the_guest": 0}, "lowest_empty_orbital": {"eV": 6.44, "percent_on_the_guest": 54}}, "+3": {"is_settled": false, "nearest_atoms_Å": {"O": [1.98, 1.98, 2.11, 2.11, 2.11, 2.11]}, "largest_move_of_a_host_atom_Å": 0.44, "the_cell's_moment_μB": 1, "moment_on_the_guest_μB": 0.81, "highest_filled_orbital": {"eV": 1.75, "percent_on_the_guest": 67}, "lowest_empty_orbital": {"eV": 6.67, "percent_on_the_guest": 44}}, "+2": {"is_settled": false, "nearest_atoms_Å": {"O": [2.18, 2.18, 2.18, 2.18, 2.18, 2.18]}, "largest_move_of_a_host_atom_Å": 0.2, "the_cell's_moment_μB": 2, "moment_on_the_guest_μB": 1.51, "highest_filled_orbital": {"eV": 2.56, "percent_on_the_guest": 69}, "lowest_empty_orbital": {"eV": 7.29, "percent_on_the_guest": 10}}, "+1": {"is_settled": false, "nearest_atoms_Å": {"O": [2.26, 2.26, 2.26, 2.26, 2.26, 2.26], "Y": [2.8, 2.8, 2.8, 2.8, 2.8, 2.8]}, "largest_move_of_a_host_atom_Å": 0.13, "the_cell's_moment_μB": 3, "moment_on_the_guest_μB": 2.02, "highest_filled_orbital": {"eV": 4.26, "percent_on_the_guest": 63}, "lowest_empty_orbital": {"eV": 7.38, "percent_on_the_guest": 1}}, "-1": {"is_settled": false, "nearest_atoms_Å": {"O": [2.21, 2.22, 2.25, 2.26, 2.28, 2.29]}, "largest_move_of_a_host_atom_Å": 0.24, "the_cell's_moment_μB": 1, "moment_on_the_guest_μB": 2.01, "highest_filled_orbital": {"eV": 4.79, "percent_on_the_guest": 0}, "lowest_empty_orbital": {"eV": 7.27, "percent_on_the_guest": 1}}, "-3": {"is_settled": false, "nearest_atoms_Å": {"O": [2.18, 2.19, 2.19, 2.24, 2.28, 2.32]}, "largest_move_of_a_host_atom_Å": 0.26, "the_cell's_moment_μB": 3, "moment_on_the_guest_μB": 1.92, "highest_filled_orbital": {"eV": 4.84, "percent_on_the_guest": 0}, "lowest_empty_orbital": {"eV": 7.4, "percent_on_the_guest": 1}}}}}, "structure": {"host": {"relaxed_in": "r²SCAN", "relaxed_by": "our DFT code", "cell": {"a": 10.609}, "sites": [["Y", "8a", 0, 0, 0], ["Y", "24d", 0.2826, 0, 0.25], ["O", "48e", 0.0983, 0.1408, 0.6299]], "starting_structure": "a measured one from the Crystallography Open Database"}, "defect_in_r²SCAN": {"supercell_vectors_Å": [[0.0, 0.0, -10.609], [0.0, 10.609, 0.0], [10.609, 0.0, 0.0]], "the_16_nearest_atoms_from_the_guest_by_charge_Å": {"+4": [["O", 1.16, 0.95, 1.04], ["O", 1.15, -0.95, -1.04], ["O", -0.83, 1.22, -1.13], ["O", -0.84, -1.23, 1.12], ["O", -1.62, 1.36, 1.47], ["O", -1.63, -1.37, -1.48], ["Y", -2.77, -0.01, 0.0], ["Y", -0.23, 2.93, 0.36], ["Y", -0.23, -2.94, -0.36], ["Y", -0.27, 0.11, 2.96], ["Y", -0.27, -0.11, -2.96], ["Y", 3.07, 0.0, 0.0], ["O", 1.27, -1.33, 3.7], ["O", 1.27, 1.32, -3.71], ["O", 0.83, 3.86, -1.3], ["O", 0.83, -3.86, 1.29]], "+3": [["O", -1.37, -0.82, -1.2], ["O", 1.37, 0.82, 1.2], ["O", 0.96, 1.22, -1.44], ["O", -0.96, -1.22, 1.44], ["O", -1.25, 1.42, 0.97], ["O", 1.26, -1.42, -0.97], ["Y", 0.29, 2.84, 0.0], ["Y", -0.28, -2.84, 0.0], ["Y", -2.89, 0.0, 0.32], ["Y", -0.05, 0.28, 2.9], ["Y", 2.9, 0.0, -0.32], ["Y", 0.05, -0.29, -2.9], ["O", -3.76, 1.16, -1.3], ["O", -1.3, 3.76, -1.16], ["O", -1.15, 1.31, -3.76], ["O", 1.15, -1.31, 3.76]], "+2": [["O", -1.25, 1.46, 1.01], ["O", 1.25, -1.46, -1.01], ["O", -1.46, -1.01, -1.25], ["O", 1.46, 1.01, 1.25], ["O", 1.01, 1.25, -1.46], ["O", -1.01, -1.25, 1.46], ["Y", -0.32, -2.83, -0.02], ["Y", -2.83, -0.02, 0.32], ["Y", 0.32, 2.83, 0.02], ["Y", -0.02, 0.32, 2.83], ["Y", 0.02, -0.32, -2.83], ["Y", 2.83, 0.02, -0.32], ["O", -3.73, 1.15, -1.29], ["O", -1.29, 3.74, -1.16], ["O", 3.74, -1.16, 1.29], ["O", 1.29, -3.74, 1.15]], "+1": [["O", -1.51, -1.12, -1.25], ["O", -1.25, 1.5, 1.12], ["O", 1.25, -1.5, -1.12], ["O", 1.12, 1.25, -1.51], ["O", -1.12, -1.25, 1.5], ["O", 1.51, 1.12, 1.25], ["Y", -0.33, -2.79, -0.01], ["Y", 0.33, 2.79, 0.01], ["Y", -0.01, 0.33, 2.79], ["Y", 0.01, -0.33, -2.79], ["Y", -2.79, -0.01, 0.33], ["Y", 2.79, 0.01, -0.33], ["O", -1.29, 3.73, -1.16], ["O", 1.29, -3.73, 1.16], ["O", -3.73, 1.16, -1.29], ["O", 1.16, -1.29, 3.73]], "-1, not settled": [["O", 1.26, -1.43, -1.11], ["O", 1.11, 1.25, -1.44], ["O", -1.49, -1.11, -1.25], ["O", -1.09, -1.23, 1.51], ["O", 1.52, 1.14, 1.26], ["O", -1.25, 1.52, 1.15], ["Y", -2.77, 0.01, 0.33], ["Y", 0.0, 0.36, 2.8], ["Y", 0.34, 2.8, 0.03], ["Y", 2.81, 0.02, -0.3], ["Y", -0.24, -2.85, -0.09], ["Y", 0.11, -0.23, -2.86], ["O", 1.29, -3.65, 1.29], ["O", -1.26, 1.31, -3.67], ["O", -3.73, 1.18, -1.26], ["O", -1.28, 3.76, -1.11]], "-2, not settled": [["O", 1.42, -1.11, -1.27], ["O", -1.25, -1.45, -1.1], ["O", 1.1, -1.26, 1.49], ["O", 1.21, 1.54, 1.12], ["O", -1.54, 1.14, 1.24], ["O", -1.15, 1.25, -1.53], ["Y", -0.01, 0.33, 2.76], ["Y", -0.37, 2.79, -0.01], ["Y", -0.03, -0.32, -2.81], ["Y", -2.82, 0.02, -0.36], ["Y", 0.24, -2.87, -0.11], ["Y", 2.89, -0.15, 0.22], ["O", 3.58, 1.33, -1.28], ["O", -3.73, -1.16, 1.27], ["O", -1.19, -1.29, 3.72], ["O", -1.3, -3.69, 1.25]], "-3, not settled": [["O", -1.44, -1.05, -1.25], ["O", -1.25, 1.45, 1.05], ["O", 1.05, 1.26, -1.44], ["O", 1.25, -1.45, -1.16], ["O", -1.16, -1.22, 1.53], ["O", 1.52, 1.2, 1.25], ["Y", 0.01, 0.34, 2.76], ["Y", 2.77, 0.02, -0.32], ["Y", -0.23, -2.83, -0.09], ["Y", -2.86, -0.08, 0.29], ["Y", 0.12, -0.24, -2.89], ["Y", 0.29, 2.89, 0.11], ["O", 1.28, -3.65, 1.27], ["O", -3.67, 1.29, -1.27], ["O", -1.25, 1.3, -3.69], ["O", 3.74, -1.11, 1.3]]}}}, "notes": {"on all the methods": ["Charges from +4 to −4 were calculated, in a supercell of 80 atoms whose images lie 10.6 Å apart. There, at one mean-value k-point, away from Γ, VASP relaxed 144 defect structures with PBEsol, and then, with r²SCAN, the best at each charge that the defect held. A relaxation stops, often at its first step in the second functional, once it is predicted to gain under 4 meV more in the first or 8 meV in the second (16 after its first step), and that gain is counted. One that runs out of steps may have up to 50 meV left. The size correction (after Kumagai and Oba) uses a static permittivity of 12.8. Of the structures in PBEsol, 96 began from random places, at charges of +4, +3, +2, +1, 0, −1, −2 and −4. Where PBEsol left other forms near the best there, the lowest few were relaxed in r²SCAN too. Last, three in PBEsol began from the best structure of a nearby charge. That stage, with its finds carried to nearby charges, lowered the first supercell's own state by 0.39 eV at −1, 0.21 eV at −2 and 1.19 eV at −3. Since the first supercell's size can decide between close structures, one more of them, at a charge of +4, was relaxed in r²SCAN in a larger one too. No clearly lower state came of that.", "Only its likeliest places and some random ones were calculated, so a lower one may have been missed.", "A guest that takes a host atom's site, and leaves that atom between the others, can count as this defect too, but the search often misses such forms. The values aren't compared with those of the two as separate defects, which may cost less.", "Only the nearest neighbours are listed, so longer bonds may be left out.", "Every value leaves out spin–orbit coupling, which in r²SCAN hardly changes the host's gap.", "The host was relaxed with its symmetry kept. On a coarser k-mesh that both codes took, VASP's gap with the supercell's PAW files differs from our DFT code's in HSE06 by −0.007 eV (−0.1%), and in DD-RSH-CAM by −0.018 eV (−0.3%).", "DD-RSH-CAM's share of exact exchange comes from the electronic permittivity in r²SCAN, and wasn't made self-consistent. Fitted to the screening in the random-phase approximation on r²SCAN's bands, its inverse range is 1.37 Å⁻¹.", "The search can still miss a lower structure. In 91 settled defects of a random sample, twelve further random starting structures at each charge that they held lowered the least energy at some Fermi level by over 0.1 eV in 11, in r²SCAN's first supercell. The median of those falls was 0.4 eV (17% of the gap), and the largest 1.9 eV. Counting unstable charges too, 27 of 424 states fell by over 0.1 eV. This record's values include no such further random structures.", "At a charge of −1 and −2, the stage with random starts replaced the search's earlier state, for a gain of under 0.5 eV. That earlier state didn't go on to any larger supercell or hybrid, where it could be the lower. ", "To scale any error here, 0.1 eV is 1.8% of this crystal's gap in HSE06. The tests and other runs of ours that the methods' notes cite mostly used earlier builds of the programs."], "on r²SCAN": ["In r²SCAN the two codes differ on the level (−1/−2) by 0.38 eV, or 7% of the gap.", "Aligned by the mean electrostatic potential, HSE06's valence-band top lies 0.74 eV below r²SCAN's, and its conduction-band bottom 0.24 eV above r²SCAN's, whose gap is 4.67 eV with the supercell's settings. Unless it is said below, a deep level stays put while those edges move, so its depth changes by that edge's shift.", "With r²SCAN, VASP also relaxed the states that are stable or nearly so in a larger supercell, of 160 atoms whose images lie 15.0 Å apart, and corrected them likewise. That changed their energies by +0.03 eV at +4, +0.06 eV at +3, +0.02 eV at +2, −0.02 eV at +1, −0.02 eV at 0, −0.41 eV at −1, −0.34 eV at −2 and −0.18 eV at −3. The results include those changes, while the structures and the relaxation that follows a capture are the first cell's. Any other charge takes the change of the nearest one that was repeated. Counting from the valence-band top, the first cell alone gave (+4/+3) at 2.54 eV; (+3/+2) at 2.98 eV; (+2/+1) at 4.03 eV; (+1/−2) at 5.31 eV; (−2/−3) at 5.34 eV. Not all of that is settled. A still larger cell might move (+1/−1) and (−2/−3) by up to as much again, either way.", "At a charge of +4, it has 4 O at 1.82 to 1.86 Å. At a charge of +3, with one unpaired electron and 83% of the atoms' spin on one Ti, it has 6 O at 2.00 to 2.13 Å. At a charge of +2, with two unpaired electrons and 78% of the atoms' spin on one Ti, it has 6 O at 2.17 Å. At a charge of +1, with three unpaired electrons and 74% of the atoms' spin on one Ti, it has 6 O at 2.26 Å. At a charge of −1, with one unpaired electron and 36% of the atoms' spin on one Ti, it has 6 O at 2.20 to 2.28 Å.", "At a charge of +2 the defect can capture a hole from the valence-band top, which frees 2.94 eV. The atoms then move, by 2.3 amu^½ Å in mass-weighted distance, and give 1.16 eV to phonons, so the emission peaks at 1.78 eV. Of that relaxation, 0.39 eV is the correction for the cell's size, mostly for the ions' polarisation beyond it. The motion and its forces are only those within the cell. By the forces that set off that motion, the phonons' mean energy is 55 meV, and so the Huang–Rhys factor is 21. That makes the band 0.60 eV wide at half its height in the cold, and 0.67 eV at 300 K. The two states' parabolas cross 0.68 eV up, which is the classical barrier to capture without light. Any error in HSE06's gap passes into these energies. Stiff modes rule the phonons' mean energy, so the Huang–Rhys factor is a lower bound. This isn't the light of a transition within Ti's own d or f shells, which wasn't calculated. The hole is taken from its band's edge, though by this method it first traps itself in this crystal, by 0.51 eV, which would lower the zero-phonon line by as much. In our tests of an earlier version of this method in GaN, emission peaks were 0.15 to 0.9 eV too low, or 4 to 26% of its gap.", "Where Ti has a partly filled d or f shell, its levels are less sure, since r²SCAN misplaces such a shell. The spin isn't settled, since in the first supercell, with three unpaired electrons the charge of −1 lies only about 0.01 eV higher than with one; and with four unpaired electrons the charge of −2 lies only about 0.01 eV higher than with two.", "At a charge of −1, but for the move of the conduction-band bottom to HSE06's, electrons are bound hardly more deeply than in the perfect crystal, if at all, and may lie on the host. So that charge isn't counted. Whether a charge more negative than +1 is stable isn't known, since that turns on an energy that this method can't give.", "These numbers aren't settled, and are only for information. With the Fermi level at the valence-band top, the formation energy came out at 4.21 eV at a charge of 0, 9.06 eV at −1, 14.41 eV at −2, 19.91 eV at −3 and 26.04 eV at −4. Counted from the valence-band top, the runs put the level (+1/−1) at 5.13 eV, the level (−1/−2) at 5.35 eV and the level (−2/−3) at 5.49 eV.", "With the Fermi level less than 2.71 eV above the valence-band top its energy is below zero, so it would form until it had pushed the Fermi level back.", "The size correction reaches 2.8 eV in the first supercell, so the energy at a charge of +4 and +3 is less sure. HSE06 often makes so wide a gap too narrow, by a few tenths of an eV or, in the widest, by over 2 eV, so levels may lie further from one edge or both than is given, and one just inside the true gap may be missed. The edges' error also passes into the formation energies of charged states, and of those with a shallow or localised carrier.", "The chemical potentials rest on energies at 0 K in r²SCAN, by our DFT code, of the elements, the host and any competing phases, each relaxed within its symmetry and searched for lower magnetic states in small cells. Those phases were picked from lists of known and predicted crystals by earlier calculations and learned potentials' estimates, so one may have been missed. Unmeasured cells that seem to be only the host with a little of the guest weren't counted."], "on HSE06": ["Our DFT code then relaxed the perfect cell and 13 of the defect's structures in HSE06, on the same lattice. The perfect cell's atoms hardly moved. The valence-band top and the gap of 5.65 eV are HSE06's by our DFT code for the crystal's own cell, whose atoms were relaxed likewise, but on a k-mesh and with its symmetry kept. That hardly changed the gap.", "The study in r²SCAN has these doubts. At a charge of −1, but for the move of the conduction-band bottom to HSE06's, electrons are bound hardly more deeply than in the perfect crystal, if at all, and may lie on the host. So that charge isn't counted. Whether a charge more negative than +1 is stable isn't known, since that turns on an energy that this method can't give. The hybrid started only from its structures and what those became in the other hybrid, so a level beside a charge of −1 isn't settled here either.", "At each structure's end our DFT code searched for a lower electronic state, with the net spin free. The atoms were held in that search, so it can miss a state that is lower only once they have moved. For the states that count it found none more than 0.03 eV lower.", "At a charge of 0 the defect was also relaxed from the structure and spin that it has in DD-RSH-CAM, which gave the state that counts, whose gain on relaxing is from there.", "With r²SCAN, VASP also relaxed the states that are stable or nearly so in a larger supercell, of 160 atoms whose images lie 15.0 Å apart, and corrected them likewise. That changed their energies by +0.03 eV at +4, +0.06 eV at +3, +0.02 eV at +2, −0.02 eV at +1, −0.02 eV at 0, −0.41 eV at −1, −0.34 eV at −2 and −0.18 eV at −3. HSE06 wasn't run in that cell, and its energies at those charges are given the same changes. A still larger cell might move a level by up to as much again, either way. Any other charge takes the change of the nearest one that was repeated.", "It takes more than one electron at once (negative U), and there the charge 0 lies 0.13 eV higher.", "Counting from the valence-band top, the study from r²SCAN's energies, in the same gap, has (+4/+3) at 2.57 eV; (+3/+2) at 2.94 eV; (+2/+1) at 3.99 eV; (+1/−1) at 5.13 eV; (−1/−2) at 5.35 eV; (−2/−3) at 5.49 eV. Not all of that study's levels are settled.", "At a charge of +4, it has 4 O at 1.80 to 1.84 Å. At a charge of +3, with one unpaired electron and 77% of the atoms' spin on one Ti, it has 6 O at 1.99 to 2.12 Å. At a charge of +2, with two unpaired electrons and 72% of the atoms' spin on one Ti, it has 6 O at 2.18 Å. At a charge of +1, with three unpaired electrons and 65% of the atoms' spin on one Ti, it has 6 O at 2.26 Å. At a charge of −1, with one unpaired electron and 47% of the atoms' spin on one Ti, it has 6 O at 2.21 to 2.28 Å.", "The defect's own relaxation in HSE06 gained 0.04 eV at +4, 0.02 eV at +3, 0.01 eV at +2, 0.01 eV at +1, 0.01 eV at 0, 0.02 eV at −1, 0.03 eV at −2, 0.02 eV at −3 and 0.02 eV at −4.", "Of that relaxation, 0.38 eV is the correction for the cell's size, mostly for the ions' polarisation beyond it. The motion and its forces are only those within the cell. By the forces that set off that motion, the phonons' mean energy is 56 meV, and so the Huang–Rhys factor is 22. That makes the band 0.62 eV wide at half its height in the cold, and 0.69 eV at 300 K. The two states' parabolas cross 0.65 eV up, which is the classical barrier to capture without light. Any error in HSE06's gap passes into these energies. Stiff modes rule the phonons' mean energy, so the Huang–Rhys factor is a lower bound. This isn't the light of a transition within Ti's own d or f shells, which wasn't calculated. This hybrid's light, as it's calculated here, wasn't checked against measurement.", "Where Ti has a partly filled d or f shell, its levels are less sure, since its starting structures and spins come from semilocal functionals, and a hybrid too can misplace such a shell.", "HSE06 often makes so wide a gap too narrow, by a few tenths of an eV or, in the widest, by over 2 eV, so levels may lie further from one edge or both than is given, and one just inside the true gap may be missed."], "on DD-RSH-CAM": ["Our DFT code then relaxed the perfect cell and twelve of the defect's structures in DD-RSH-CAM, on the same lattice. The perfect cell's atoms moved by up to 0.01 Å, which gained 0.03 eV, and the defect's structures were given the same moves beforehand. The valence-band top and the gap of 7.08 eV are DD-RSH-CAM's by our DFT code for the crystal's own cell, whose atoms were relaxed likewise, but on a k-mesh and with its symmetry kept. That hardly changed the gap. DD-RSH-CAM's share of exact exchange falls from 100% at short range to 27% at long range, which is the inverse of the crystal's electronic permittivity, and is half way between at 0.3 Å.", "The study in r²SCAN has these doubts. At a charge of −1, but for the move of the conduction-band bottom to HSE06's, electrons are bound hardly more deeply than in the perfect crystal, if at all, and may lie on the host. So that charge isn't counted. Whether a charge more negative than +1 is stable isn't known, since that turns on an energy that this method can't give. The hybrid started only from its structures, so a level beside a charge of −1 isn't settled here either.", "At each structure's end our DFT code searched for a lower electronic state, with the net spin free. The atoms were held in that search, so it can miss a state that is lower only once they have moved. For the states that count it found none more than 0.03 eV lower.", "With r²SCAN, VASP also relaxed the states that are stable or nearly so in a larger supercell, of 160 atoms whose images lie 15.0 Å apart, and corrected them likewise. That changed their energies by +0.03 eV at +4, +0.06 eV at +3, +0.02 eV at +2, −0.02 eV at +1, −0.02 eV at 0, −0.41 eV at −1, −0.34 eV at −2 and −0.18 eV at −3. DD-RSH-CAM wasn't run in that cell, and its energies at those charges are given the same changes. A still larger cell might move a level by up to as much again, either way. Any other charge takes the change of the nearest one that was repeated.", "As the Fermi level rises through the gap, the defect's charge seems to go from +4 to +3, then +2, then +1, then −1, then −3. (+4/+3) isn't settled, and came out 3.28 eV above the valence-band top and 3.80 eV below the conduction-band bottom. (+3/+2) isn't settled, and came out 4.12 eV above the valence-band top and 2.97 eV below the conduction-band bottom. (+2/+1) isn't settled, and came out 5.47 eV above the valence-band top and 1.61 eV below the conduction-band bottom. (+1/−1) isn't settled, and came out 6.05 eV above the valence-band top and 1.03 eV below the conduction-band bottom. It takes more than one electron at once (negative U), and there the charge 0 lies 0.13 eV higher. (−1/−3) isn't settled, and came out 6.73 eV above the valence-band top and 0.35 eV below the conduction-band bottom. It takes more than one electron at once (negative U), and there the charge −2 lies 0.12 eV higher.", "Counting from the valence-band top, the study from r²SCAN's energies, in HSE06's gap of 5.7 eV, has (+4/+3) at 2.57 eV; (+3/+2) at 2.94 eV; (+2/+1) at 3.99 eV; (+1/−1) at 5.13 eV; (−1/−2) at 5.35 eV; (−2/−3) at 5.49 eV. That puts (+4/+3) 3.08 eV, (+3/+2) 2.71 eV, (+2/+1) 1.66 eV, (+1/−1) 0.53 eV, (−1/−2) 0.30 eV and (−2/−3) 0.16 eV below HSE06's conduction-band bottom. Not all of that study's levels are settled.", "At a charge of +3, with one unpaired electron and 81% of the atoms' spin on one Ti, it has 6 O at 1.98 to 2.11 Å. At a charge of +2, with two unpaired electrons and 75% of the atoms' spin on one Ti, it has 6 O at 2.18 Å. At a charge of +1, with three unpaired electrons and 67% of the atoms' spin on one Ti, it has 6 O at 2.26 Å. At a charge of −1, with one unpaired electron and 48% of the atoms' spin on one Ti, it has 6 O at 2.21 to 2.29 Å.", "The defect's own relaxation in DD-RSH-CAM gained 0.14 eV at +4, 0.05 eV at +3, 0.02 eV at +2, 0.01 eV at +1, 0.74 eV at 0, 0.03 eV at −1, 0.05 eV at −2, 0.05 eV at −3 and 0.05 eV at −4.", "The following capture's numbers are only for information, and aren't settled, since its level isn't. At a charge of +4 the defect can capture an electron from the conduction-band bottom, which frees 3.80 eV. The atoms then rearrange, by 26.8 amu^½ Å in mass-weighted distance, and give 1.65 eV to phonons, so the emission peaks at 2.15 eV. Of that relaxation, 0.49 eV is the correction for the cell's size, mostly for the ions' polarisation beyond it. The motion and its forces are only those within the cell. An atom moves by 1.5 Å or more, even to the nearest copy of the final structure. By the forces that set off that motion, the phonons' mean energy is 78 meV, and so the Huang–Rhys factor is 21. That makes the band 0.84 eV wide at half its height in the cold, and 0.89 eV at 300 K. The two states' parabolas cross 0.70 eV up, which is the classical barrier to capture without light. Any error in DD-RSH-CAM's gap passes into these energies.", "Where Ti has a partly filled d or f shell, its levels are less sure, since its starting structures and spins come from semilocal functionals, and a hybrid too can misplace such a shell. ", "In our tests on oxides of Zn, Cd or main-group metals, DD-RSH-CAM's gap was usually wider than the measured one, in nine of them by 0.7 eV on average. So this gap may be too wide, and levels may lie nearer one edge or both than is given."]}, "run_times": ["HSE06 single point, with a search for lower states, in our DFT code, 2 runs (80 to 81 atoms): 388 to 3,240 s each on 8 vCPUs (AMD EPYC, Intel Xeon).", "HSE06 relaxation, with a search for lower states, in our DFT code, 15 runs (80 to 81 atoms): 232 to 5,588 s each on 8 vCPUs (AMD EPYC, Intel Xeon).", "HSE06 band edges of the host in our DFT code (40 atoms): 54 s on 16 vCPUs (AMD EPYC).", "HSE06 relaxation of the host's own cell in our DFT code (40 atoms): 318 s on 8 vCPUs (Intel Xeon).", "HSE06 band edges of the host in our DFT code (40 atoms): 151 s on 8 vCPUs (Intel Xeon).", "DD-RSH-CAM single point, with a search for lower states, in our DFT code, 2 runs (80 to 81 atoms): 528 to 2,672 s each on 8 vCPUs (AMD EPYC, Intel Xeon).", "DD-RSH-CAM relaxation, with a search for lower states, in our DFT code, 14 runs (80 to 81 atoms): 414 to 13,158 s each on 8 vCPUs (AMD EPYC, Intel Xeon).", "DD-RSH-CAM band edges of the host in our DFT code (40 atoms): 93 s on 16 vCPUs (AMD EPYC).", "DD-RSH-CAM relaxation of the host's own cell in our DFT code (40 atoms): 278 s on 8 vCPUs (AMD EPYC).", "DD-RSH-CAM band edges of the host in our DFT code (40 atoms): 675 s on 8 vCPUs (Intel Xeon).", "HSE06 single point of a reference in our DFT code (2 atoms): 37 s on 8 vCPUs (AMD EPYC).", "r²SCAN single point, with a search for lower states, in our DFT code, 8 runs (80 to 81 atoms): 51 to 530 s each on 8 vCPUs (AMD EPYC, Intel Xeon).", "r²SCAN single point of a reference in our DFT code (2 atoms): 6 s on 8 vCPUs (AMD EPYC).", "G₀W₀ of the host in our DFT code (40 atoms): 73 s on 16 vCPUs (Intel Xeon).", "G₀W₀ of a doped supercell in our DFT code (81 atoms): 221 s on 16 vCPUs (Intel Xeon)."]}